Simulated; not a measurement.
{"formula": "In2TeSe4", "space_group": "I4/m", "property": "point defect", "of": {"defect": "Sb on Te's site"}, "method": {"name": "r²SCAN+rVV10 supercell at one k-point, searched from several starting structures in PBEsol, corrected for its size, and set against HSE06's band edges", "program": "VASP 6.6.1, with our DFT code for the band edges and the permittivity, and pydefect 0.10.1 for the correction", "known_error": "Twenty-four acceptors' levels were 0.26 eV from measured ones on average, and mostly too deep; formation energies were 0.5 eV off for Schottky and Frenkel pairs, nearly all in halides, and a like calculation of neutral oxygen vacancies was 0.8 eV off."}, "notes": ["Charges from +1 to −1 were calculated, in a supercell of 56 atoms whose images lie 12.8 Å apart. There, at one mean-value k-point, away from Γ, VASP relaxed ten defect structures with PBEsol, and then, with r²SCAN+rVV10, the best at each charge that the defect held. A relaxation stops, often at its first step in the second functional, once it is predicted to gain under 4 meV more in the first or 8 meV in the second, and that gain is counted. One that runs out of steps may have up to 50 meV left. The size correction (after Kumagai and Oba) uses a static permittivity of 10 to 23 by axis.", "This Sb has no valence electron left to give once the defect's charge is −1, so at +1 the further holes are on the host's atoms. Only the nearest neighbours are listed, so longer bonds may be left out.", "The remaining notes are on the crystal's structure and ground state.", "The gap in r²SCAN+rVV10 is typically 20 to 30% too narrow, by our tests."], "values": {"host_band_gap_eV": 2.05, "stable_charges": [1, 0, -1], "transition_levels": [{"charges": "+1/0", "above_valence_band_eV": 1.06, "below_conduction_band_eV": 0.99}, {"charges": "0/-1", "above_valence_band_eV": 1.71, "below_conduction_band_eV": 0.34}], "formation_energy_with_fermi_level_at_valence_band_top_eV": {"+1": -0.06, "0": 1.0, "-1": 2.71}, "formation_energy_with_fermi_level_in_mid_gap_eV": 0.96, "growth_for_these_energies": {"favours_the_defect": "most", "chemical_potentials_from_elements_at_0_K_eV": {"Sb": -0.71, "Te": -0.01}, "in_equilibrium_with": ["solid Te₂Se from our own calculations", "solid In₂Se₃ (structure by analogy)", "solid InSbSe₃ from the Materials Project"]}, "unpaired_electrons": {"+1": 0, "0": 1, "-1": 0}, "capture_of_a_carrier": {"charge_before": -1, "captures": "hole", "zero_phonon_line_eV": 1.71, "relaxation_energy_eV": 0.16, "mean_phonon_energy_meV": null, "huang_rhys_factor": null, "classical_barrier_to_nonradiative_capture_eV": null, "emission_peak_if_radiative_eV": 1.55, "emission_width_at_300_K_eV": 0.21}}, "structure": {"cell": {"a": 7.566, "c": 6.965}, "sites": [["In", "4d", 0, 0.5, 0.25], ["Te", "2a", 0, 0, 0], ["Se", "8h", 0.1891, 0.3236, 0]], "relaxed_in": "r²SCAN+rVV10", "starting_structure": "a calculated one from the Alexandria database"}, "ground_state": {"method": "r²SCAN+rVV10", "program": "our DFT code", "energy_above_hull_meV_per_atom": 0, "magnetic_order": "none"}, "notes_on_the_results": {"notes": ["Aligned by the mean electrostatic potential, HSE06's valence-band top lies 0.28 eV below r²SCAN+rVV10's, and its conduction-band bottom 0.16 eV above r²SCAN+rVV10's, whose gap is 1.61 eV with the supercell's settings. These values leave out spin–orbit coupling, which hardly changes the ground state's gap. Unless it is said below, a deep level stays put while those edges move, so its depth changes by that edge's shift.", "At a charge of −1, it has 4 Se at 2.89 Å, where Te had 4 Se at 2.84 Å. At a charge of 0, with one unpaired electron and 68% of the atoms' spin on one Sb, it has 4 Se at 2.87 Å, where Te had 4 Se at 2.84 Å, and lies 0.4 Å off the site. At a charge of +1, it has 4 Se at 2.80 Å, where Te had 4 Se at 2.84 Å, and lies 0.9 Å off the site.", "At a charge of −1 the defect can capture a hole from the valence-band top, which frees 1.71 eV. The atoms then move, by 5.0 amu^½ Å in mass-weighted distance, and give 0.16 eV to phonons, so the emission peaks at 1.55 eV. Of that relaxation, 0.10 eV is the correction for the cell's size, mostly for the ions' polarisation beyond it. The motion and its forces are only those within the cell. They relax too little within the cell for the phonons' energy to be told from noise, but by a classical estimate the band is 0.21 eV wide at half its height at 300 K. As it came, that energy is 17 meV, for a Huang–Rhys factor of 9.2, which is only for information. The two states' parabolas cross 3.8 eV up, which is the classical barrier to capture without light. Any error in HSE06's gap passes into these energies. With so little relaxation the barrier can't be told from noise either. The hole is taken from its band's edge, though by this method it first traps itself in this crystal, by perhaps 0.20 eV, which would lower the zero-phonon line by as much. In our tests in GaN, this method's emission peaks were 0.15 to 0.9 eV too low.", "With the Fermi level less than 0.06 eV above the valence-band top its energy is below zero, so it would form until it had pushed the Fermi level back."]}, "run_times": {"this_property": ["Our DFT code, r²SCAN single point, 2 runs (7 atoms): 5 s (45 k-points) and 33 s (192 k-points) on 4 vCPUs (Intel Xeon Platinum 8488C).", "Our DFT code, r²SCAN single point with band energies, 5 runs (7 atoms): from 5 s (45 k-points, bands at 43 k-points) to 15 s (45 k-points, bands at 57 k-points) on 4 vCPUs, summing to 53 s.", "Our DFT code, HSE06 single point with band energies (7 atoms, 45 k-points, bands at 7 k-points): 72 s on 16 vCPUs (Intel Xeon).", "Our DFT code, r²SCAN DFPT Γ-point phonons, permittivity and Born charges with their ground state (7 atoms, 72 k-points, 6×6×6 k-mesh for the density and further k-points of its own for the field's response): 3.3 min on 4 vCPUs (Intel Xeon Platinum 8375C).", "pydefect, finite-size charge corrections, 10 runs: 2 to 3 s each on 4 vCPUs (AMD EPYC), summing to 23 s.", "Its runs, timed or not, include those on the perfect crystal, and any on an element, but not those behind its hull of competing phases."]}}